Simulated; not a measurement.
{"formula": "La2PtP", "space_group": "R-3m", "property": "orbital make-up of the electronic states", "method": {"name": "r²SCAN+rVV10, with Löwdin's projections of the states", "program": "our DFT code", "known_error": "In our tests on 61 crystals, our DFT code and VASP agreed within 0.05 eV on a centre and 1 point on a share nine times in ten, but another choice of orbitals often changes a share by 10 to 60% of itself, and typically moves a centre by 0.1 eV, or by 0.3 for an early metal's d and 0.7 for a metal's p."}, "notes": ["Our DFT code projects the states on free atoms' orbitals, made orthogonal by Löwdin's method, and our own script averages over energy, so counts and shares are approximate.", "A shell's centre is the mean energy of the middle 80% of its filled states, over all its element's atoms, and its marks are the means around their 10% and 90% points. Its count includes its share of the bonds, so a formally empty shell has one too.", "Energies are from the Fermi level, and states are counted down to −12 eV, or −17 for La 5d and P 3p. A shell may have gaps between its marks, so its centre is a mean and needn't be a level. Weight in a distant band can pull a mark far out, and the centre too.", "Densities of states are of both spins, and are converged to about 5%, except beside narrow peaks and in dips. Those at the Fermi level are averaged over about 0.1 eV, so beside a steep edge they take in its tail.", "The rest of the states lies in shells that aren't named, such as most elements' outer s, or in no orbital, as between the atoms. Most metals' empty p shells aren't projected on, so their neighbours' counts and shares take in part of that weight.", "The d shell of La is wide enough to take in part of the neighbours' states, so its weight in the filled states and at the Fermi level can be too high.", "The f shell of La is empty in the free atom, so its count is mixed in from other states, and its weight in the filled states and at the Fermi level depends much on the projection.", "These states are calculated without spin–orbit coupling, which would split Pt 5d."], "structure": {"cell": {"a": 4.188, "c": 21.415}, "sites": [["La", "6c", 0, 0, 0.2494], ["Pt", "3a", 0, 0, 0], ["P", "3b", 0, 0, 0.5]], "relaxed_in": "r²SCAN+rVV10", "starting_structure": "a calculated one from the Alexandria database"}, "values": {"filled_shells": {"La 5d": {"electrons_per_atom": 2.0, "centre_eV": -2.89, "lower_mark_eV": null, "upper_mark_eV": -0.3}, "La 4f": {"electrons_per_atom": 0.2, "centre_eV": -2.46, "lower_mark_eV": -4.1, "upper_mark_eV": -0.7}, "Pt 5d": {"electrons_per_atom": 9.0, "centre_eV": -3.62, "lower_mark_eV": -4.1, "upper_mark_eV": -3.0}, "P 3p": {"electrons_per_atom": 3.7, "centre_eV": -2.33, "lower_mark_eV": -3.6, "upper_mark_eV": -1.8}}, "states_at_the_fermi_level_per_eV_per_atom": 0.73, "mean_states_per_eV_per_atom_in_ranges_from_the_fermi_level": {"−1.5 to 0 eV": 0.17, "−0.3 to 0 eV": 0.53, "0 to 0.3 eV": 0.98, "0 to 1.5 eV": 0.86}, "shares_at_the_fermi_level_percent": {"La 5d": 64, "P 3p": 7, "La 4f": 6, "Pt 5d": 4, "the rest": 19}, "states_at_the_fermi_level_per_eV_per_atom_of_its_element": {"La 5d": 0.94, "La 4f": 0.091, "Pt 5d": 0.11, "P 3p": 0.2}}, "ground_state": {"method": "r²SCAN+rVV10", "program": "our DFT code", "energy_above_hull_meV_per_atom": 122, "magnetic_order": "none"}, "notes_on_the_results": {"notes": ["Part of La 5d lies far down, among the s bands, which pull its lower mark down to −6.2 eV, so that isn't given as a value.", "Within 1.5 eV of the Fermi level the density of states, per eV and atom and averaged over about 0.1 eV, is highest (1.34) at +1.15 eV. It stays above half of that from +0.88 to +1.33 eV. Unaveraged, it is under 0.002, as in a gap or a very light band, from about −1.58 to −1.08 eV."]}, "run_times": {"this_property": ["Our DFT code, r²SCAN+rVV10 single point with density of states (4 atoms, 10×10×10 k-mesh, 18×18×18 k-mesh for the density of states): 16 s on 16 vCPUs (AMD EPYC)."]}}